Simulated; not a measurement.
{"formula": "CuFe2Cl8", "space_group": "C2/m", "property": "relaxed structure and formation energy", "method": {"name": "r²SCAN+U+rVV10 (U = 2.5 eV on Fe)", "program": "dft", "known_error": "On oxides and halides with a U in our tests, it missed measured formation enthalpies by 0.03 eV per atom and volumes by 2% on average. Its competing phases and elements may have used any of our builds. Put on one zero, their energies agreed within 0.13 meV per atom in nine of ten, but about one magnetic run in fifty ended in another state."}, "notes": ["DFT took every step of the relaxation. No distortion of lower symmetry was looked for, except any that an order of spins or orbitals brings, so the crystal may be unstable against one.", "The hull is built from a list of measured and predicted phases of these elements, in the same method. Most of those were relaxed by a learned potential and then loosely by DFT, which in a few left the potential's cell as it was.", "The energies of the metals with a U, and of O₂, F₂ and Cl₂, each have a shift that is fitted to measured formation enthalpies.", "A label such as Cl1 counts that element's sites, in the structure's order.", "The formation energy is relative to fcc Cu, Fe's fitted energy and Cl₂'s fitted energy.", "r²SCAN binds monovalent Cu in halides too weakly against divalent Cu and the metal, by 0.3 to 0.5 eV for each Cu atom in our tests against measurement. So it makes the real CuCl, CuBr and CuI unstable, and halides with less Cu too stable.", "Its gap is called direct or indirect in the zone of the magnetic cell, which is twice as large as the crystal's primitive cell and folds its bands.", "r²SCAN+U+rVV10 can choose the wrong magnetic order, or give one to a crystal that really has none."], "caution": "Some of these results are doubtful; see the notes after them.", "structure": {"cell": {"a": 12.431, "b": 7.392, "c": 5.943, "beta": 96.36}, "sites": [["Cu", "2a", 0, 0, 0], ["Fe", "4i", 0.1709, 0, 0.624], ["Cl", "4i", 0.1568, 0, 0.2404], ["Cl", "4i", 0.3422, 0, 0.7216], ["Cl", "8j", 0.0862, 0.2316, 0.7647]], "relaxed_in": "r²SCAN+U+rVV10 (U = 2.5 eV on Fe)", "before_relaxation": {"source": "a calculated one from the Alexandria database", "space_group": "C2/m", "cell": {"a": 11.546, "b": 9.507, "c": 6.009, "beta": 97.06}, "sites": [["Cu", "2a", 0, 0, 0], ["Fe", "4i", 0.1911, 0, 0.6388], ["Cl", "4i", 0.1655, 0, 0.2619], ["Cl", "4i", 0.3763, 0, 0.7261], ["Cl", "8j", 0.1025, 0.1811, 0.7775]]}}, "values": {"formation_energy_eV_per_atom": -0.878, "energy_above_hull_meV_per_atom": 88, "band_gap_eV": 0.56, "gap_is_direct": false, "least_direct_gap_eV": 0.58, "density_g_per_cm3": 2.81, "volume_Å3_per_atom": 24.67, "magnetic_order": "antiferromagnetic", "kind_of_order_is_decided_in_this_method": true, "net_moment_μB_per_formula_unit": 0.0, "dimensions_of_bonding": 1, "is_polar": false, "nearest_neighbours_Å": {"Fe–Cl": 2.14, "Cu–Cl": 2.29}, "neighbours": {"Cu": "6 Cl (2 at 2.29 and 4 at 2.52 Å) [CuCl₆ octahedron, uneven bonds, angles 85 to 95°]", "Fe": "4 Cl (1 at 2.14, 2 at 2.22 and 1 at 2.27 Å) [FeCl₄ tetrahedron, angles 101 to 113°]", "Cl1": "1 Fe at 2.27 Å and 1 Cu at 2.29 Å (Fe–Cl–Cu 126°)", "Cl2": "1 Fe at 2.14 Å", "Cl3": "1 Fe at 2.22 Å and 1 Cu at 2.52 Å (Fe–Cl–Cu 86°)"}, "shortest_distances_of_other_pairs_Å": {"Cu–Fe": 3.25}, "lowest_mixture_of_other_formulas": [{"formula": "FeCl3", "space_group": "R-3", "share_of_atoms": 0.727, "formation_energy_eV_per_atom": -1.054, "structure_is_from": "the Materials Project"}, {"formula": "CuCl2", "space_group": "C2/m", "share_of_atoms": 0.273, "formation_energy_eV_per_atom": -0.73, "structure_is_from": "the Materials Project"}], "energy_above_that_mixture_meV_per_atom": 88, "lower_form_from_a_second_start": {"space_group": "C2/m", "cell": {"a": 12.731, "b": 7.337, "c": 5.976, "beta": 88.62}, "sites": [["Cu", "2a", 0, 0, 0], ["Fe", "4i", 0.1798, 0, 0.6228], ["Cl", "4i", 0.176, 0, 0.2582], ["Cl", "4i", 0.34, 0, 0.7271], ["Cl", "8j", 0.0789, 0.2234, 0.7793]]}}, "notes_on_the_results": {"notes": ["The crystal's relaxation moved far from the starting structure.", "Through its 6 Cl, Cu shares edges with 2 Fe, and corners with 2 Fe. Through its 4 Cl, Fe shares an edge with 1 Cu, and a corner with 1 Cu.", "The strongest bonds, judged by their lengths, form chains, and the shortest contact between those is Cl–Cl at 3.61 Å.", "Started from a learned potential's guess instead, DFT relaxes the crystal into another form, with space group C2/m and 25.37 Å³ per atom, which is 19 meV per atom lower. That form is antiferromagnetic, with moments of up to 3.84 μB within atomic spheres.", "Neighbours in that form: Cu has 6 Cl (4 at 2.32 and 2 at 2.75 Å) [CuCl₆ octahedron, uneven bonds]. Fe has 4 Cl (1 at 2.15, 1 at 2.18 and 2 at 2.27 Å) [FeCl₄ tetrahedron, angles 92 to 114°]. Cl1 has 1 Fe at 2.18 Å and 1 Cu at 2.75 Å (Fe–Cl–Cu 127°). Cl2 has 1 Fe at 2.15 Å. Cl3 has 1 Fe at 2.27 Å and 1 Cu at 2.32 Å (Fe–Cl–Cu 88°). The shortest Cu–Fe distance is 3.17 Å.", "In that form the strongest bonds, judged by their lengths, form chains, and the shortest contact between those is Cl–Cl at 3.68 Å.", "The other values and the later notes are of the crystal, and not of that form.", "Another structure of this formula, one from Alexandria in space group C2/m too but with its atoms arranged differently, lies 19 meV per atom below the crystal. That structure has a formation energy of −0.897 eV per atom and 25.5 Å³ per atom, and is listed with 11 atoms in its primitive cell. On its own mesh of k-points, that structure's gap is 1.2 eV in r²SCAN+U+rVV10 (a full calculation may find another magnetic order, and a gap that differs by about 1 eV).", "Occupations of the d shells' natural orbitals, out of 1 for each spin, with U = 2.5 eV on Fe: Fe, majority 1.00 × 4, 0.99 and minority 0.27, 0.26, 0.22, 0.13, 0.12.", "The crystal has moments on Cu, which has no U, and in our tests on such compounds the gap in r²SCAN+U+rVV10 was typically a third of HSE06's."]}, "run_times": {"relaxation_and_ground_state": ["The learned potential PET-OMat, first guess at the structure, which DFT may not use (11 atoms): 10 s on 4 vCPUs (Intel Xeon).", "r²SCAN+U+rVV10 single point, 12 runs (11 atoms): from 8 s (30 k-points, light settings) to 17 s (32 k-points, spin-polarised) on 4 vCPUs (AMD EPYC), summing to 2.5 min.", "r²SCAN+U+rVV10 single point, 45 runs (spin-polarised): from 5 s (22 atoms, 16 k-points, light settings) to 26 s (22 atoms, 48 k-points, light settings) on 16 vCPUs, summing to 8.5 min.", "r²SCAN+U+rVV10 relaxation, 12 runs (spin-polarised): from 8 s (11 atoms, 30 k-points, 2 steps) to 42 s (22 atoms, 80 k-points, 4 steps) on 16 vCPUs, summing to 4.3 min.", "r²SCAN+U+rVV10 search for the lowest filling of the orbitals (11 atoms, 8 k-points, spin-polarised, light settings): 37 s on 4 vCPUs (AMD EPYC).", "r²SCAN+U+rVV10 single point (11 atoms, 48 k-points, spin-polarised): 43 s on 4 vCPUs (AMD EPYC).", "r²SCAN+U+rVV10 single point with band energies, 2 runs (22 atoms, 72 k-points, spin-polarised): 23 s (bands at 21 k-points) and 41 s (bands at 102 k-points) on 16 vCPUs (AMD EPYC).", "Together these used 4.0 vCPU-hours."]}}